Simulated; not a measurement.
{"step": "CoCp(CO)2* → CoCp(CO)* + CO*", "covered_by": "I*, 8 in the cell, or 5.1 a nm²", "abbreviations": {"Cp": "cyclopentadienyl, C5H5"}, "face": "CoSi(100)", "about": "Part of a network of reactions for the thermal atomic layer deposition of CoSi on itself. The slab was cut from the crystal at rev-vdW-DF2's lattice (a = 4.419 Å), and is 7.5 Å thick, with its lowest 50% of atoms held and Co and Si outermost. In rev-vdW-DF2 it had the lowest surface energy, by only 1 to 3%, of 29 endings of 6 low-index faces that aren't polar, each in its smallest cell, at chemical potentials midway between those of the film's equilibria with its two neighbouring solids. In rev-vdW-DF2's tests of this slab with Cl, CO and an adatom, a finer k-mesh than the energies' moved an energy of adsorption by up to 0.008 eV (0.5%), a wider cell (where the site was the same) by 0.005 eV (0.3%), and more held layers by 0.01 eV (0.7%), where the percentages are of those energies' mean size. The clean slab has no moment in rev-vdW-DF2, but r²SCAN+rVV10 has a magnetic state that is 20 meV an atom lower, which isn't used.", "method": "Plane-wave PAW DFT in our DFT code. rev-vdW-DF2 made the structures and vibrations, from starts that learned potentials proposed, and r²SCAN+rVV10, optB88-vdW and RPBE are single points on those structures. optB88-vdW is close kin to rev-vdW-DF2, so their agreement shows little. RPBE has no dispersion, so it binds large fragments too weakly, to the slab and to each other. A star marks what is adsorbed. Energies are electronic, with no zero-point energy unless they say so. PET-MAD ran with D3 dispersion. The slab is Co64Si64, with its lowest 64 atoms held, in a cell of 1.56 nm² by 25 Å, with a dipole correction. Its k-mesh is 2×2 shifted for structures and 2×2 shifted for energies, which are extrapolated from a Gaussian smearing of 0.2 eV. Each energy had a search for lower electronic states. rev-vdW-DF2's also tested for a magnet, and the other methods have spin only where it found one. In a bond or a structure the slab's atoms are marked (s) and the layer's (l), and z is from the slab's highest atom under the layer alone. Atoms count as bonded within 1.22 times the sum of their covalent radii plus 0.1 Å, and hollows of different stacking aren't told apart. Wavenumbers are with the slab held still, so by the reduced mass the stretch of a bond to one of its atoms is too low, by up to about half where that atom is much the lighter. The layer is held still too, so the stretch of a heavy atom's bond to one of its light atoms can be several times too low. The layer's copies are spectators, and whatever the equation names is added to them. Every structure has that same count, which stay whole on the slab but are arranged anew, and its energy is taken against the layer alone, as its own search arranged it, which needn't be the lowest way. What is added can squeeze the spectators into the rest of a small cell, which can cost more than on a wide face at this coverage. Only a metal atom that is added, bare or in a complex, may bond to spectators, and not if one of its ligands is their like. Any other bond to one counts as another species, and so as another step. Whether such a layer would form, or last at a process's temperature, isn't tested here. Each reactant and product is at its lowest found, in a cell of its own with the whole layer. But CoCp(CO)2* was sought by landing the free molecule, so a lower form may lie behind a barrier. A path may pass through such a form, and the values still count from the given one.", "the_layer_alone_in_rev-vdW-DF2": {"copies_by_their_bonds": {"I to 1 Co and 1 Si": 8}}, "search": "The learned potential PET-MAD began 18 scans and 40 guesses with the bonds half made, tried tops in 64 further arrangements of the spectators, and refined the lowest. DFT tried 3 of its lowest paths, and a lower one may exist. Moves between sites, of the spectators too, are taken to be faster than the step.", "known_errors": ["Against 15 barriers of small molecules on Ru, Rh, Ir and NiAl, derived from measurements (three are those of functionals that match molecular beams, one of them RPBE), the mean absolute error was 0.41 eV (46% of the mean size) in rev-vdW-DF2, 0.50 (55%) in r²SCAN+rVV10, 0.35 (39%) in optB88-vdW and 0.16 (18%) in RPBE. On average rev-vdW-DF2 put the 7 from the gas 0.56 eV (77%) too low, the 5 splittings on the surface 0.29 eV (31%) too low and the 3 recombinations 0.28 eV (22%) too high. In rev-vdW-DF2, 29 differences between them of over 0.2 eV (0.87 on average) were 58% off, and 86% had the right sign. So rev-vdW-DF2 missed our pass mark (0.2 eV and 25%, with differences under 50% off and 85% right in sign). RPBE met it. Trends between faces are barely tested. No measured case had a halogen, a precursor or a large ligand, or was on Mo or a silicide.", "In all 26 whole reactions that were checked against tabulated enthalpies (of metal halides, carbonyls and RuO₄), all four methods put the way from the gaseous precursor to the film too far uphill, by a mean 1.6 to 1.9 eV a molecule (47% to 57% of the mean size). Their spread doesn't show this error, and how it's shared among the steps is unknown.", "That check is of clean faces. Among spectators only two values were checked, water's binding among O on Ru and CO's barrier to burning among O on Rh (with 0.44 of a layer, against the measured 0.5), and the mean absolute error was 0.18 eV (20% of the mean size) in rev-vdW-DF2, 0.33 (37%) in r²SCAN+rVV10, 0.18 (21%) in optB88-vdW and 0.27 (30%) in RPBE. These are too few for a pass.", "A lower arrangement may exist. A fragment that is no step's reactant has seldom had such a start.", "Of 161 random states and tops on covered faces, a search twice as long from another seed found one lower by over 0.1 eV for 29 (18%), by 1.12 eV at most, and only a higher one for 25. It found one for 1 of the 2 that had none.", "In 14 random cases with no spin in the narrower cells, VASP's r²SCAN+rVV10 gave the saddles' heights over their two ends within 0.008 eV of this program's on average (1.0% of their mean size), and 0.04 eV at worst."], "outcome": "The top is a saddle that was converged on DFT's forces, with a negative curvature along its mode. DFT relaxations from its two sides gave the structures before and after it. Those could stop at 0.05 eV/Å, so either may be a shelf and no true minimum.", "top_above_the_reactants_eV": {"covered": {"rev-vdW-DF2": 0.67, "r²SCAN+rVV10": 0.61, "optB88-vdW": 0.66, "RPBE": 0.57, "range": "0.10 eV, 16% of their mean size (0.06 eV without RPBE)"}, "clean": {"rev-vdW-DF2": 0.24, "r²SCAN+rVV10": 0.32, "optB88-vdW": 0.36, "RPBE": 0.53}}, "top_above_the_free_molecule_eV": {"covered": {"rev-vdW-DF2": 0.09, "r²SCAN+rVV10": -0.05, "optB88-vdW": 0.05, "RPBE": 2.54, "range": "2.59 eV, 379% of their mean size (0.14 eV without RPBE)", "signs": "differ"}, "clean": {"rev-vdW-DF2": -1.98, "r²SCAN+rVV10": -2.18, "optB88-vdW": -1.91, "RPBE": -0.26}}, "rise_of_the_top_from_the_clean_face_eV": {"rev-vdW-DF2": 2.07, "r²SCAN+rVV10": 2.12, "optB88-vdW": 1.96, "RPBE": 2.8, "range": "0.84 eV, 38% of their mean size (0.16 eV without RPBE)", "signs": "agree"}, "entrance": {"about": "A rough estimate of what it costs to get through the layer. PET-MAD pressed the molecule through the layer onto the slab and lifted it off in several ways, and DFT relaxed only the highest point of the lowest one or two, with the height of its centre held and springs that keep its bonds from stretching far, which can raise it. A point whose layer then moved by over 0.8 Å is passed over, so the easiest way in may be lower. It lay 2.7 Å from the slab. That is no saddle, it includes any rearranging of the layer, and the factor has no entropy. The layer moved by up to 0.4 Å in that relaxation, so a point further in may lie higher.", "above_the_free_molecule_eV": {"rev-vdW-DF2": 1.17, "r²SCAN+rVV10": 1.26, "optB88-vdW": 0.96, "RPBE": 3.05, "range": "2.09 eV, 130% of their mean size (0.30 eV without RPBE)", "signs": "agree"}, "°C": [200, 300, 400], "log10_Boltzmann_factor": {"rev-vdW-DF2": [-12.4, -10.3, -8.7], "r²SCAN+rVV10": [-13.4, -11.1, -9.4], "optB88-vdW": [-10.2, -8.5, -7.2], "RPBE": [-32.5, -26.8, -22.8], "range": [22.3, 18.3, 15.6], "range_without_RPBE": [3.2, 2.6, 2.2]}}, "rates": {"about": "By transition-state theory, at kT/h over the highest in free energy of the top and the two sides, with no tunnelling, diffusion or count of equivalent paths. Where two fragments meet, a constant is per site, and is to be multiplied by both coverages. The adsorbate's atoms vibrate harmonically on a rigid slab, with imaginary modes and those under 50 cm⁻¹ raised to that, which understates the entropy of what is loosely bound. They leave out the layer's own vibrations and the entropy of its arrangements. The products apart have no energy here, so no rise to them is counted.", "°C": [200, 300, 400], "forward": {"rev-vdW-DF2_zero_point_change_to_the_top_eV": -0.06, "rev-vdW-DF2_prefactor_over_the_top_at_300_°C_per_s": "2.9e+12", "log10_rate_constant_per_s": {"rev-vdW-DF2": [6.0, 7.1, 8.0], "r²SCAN+rVV10": [6.6, 7.6, 8.4], "optB88-vdW": [6.0, 7.2, 8.0], "RPBE": [7.0, 8.0, 8.7], "range": [1.0, 0.9, 0.7], "range_without_RPBE": [0.6, 0.5, 0.4]}}, "from_the_gas": {"about": "Of an ideal gas that is trapped at every collision, and then either leaves or takes this step, on 15 sites a nm². It assumes a free way to where the path begins, which may be a ready hole in the layer, so the real chance may be orders of magnitude lower, as by the entrance's factor.", "collisions_per_site_and_s_at_10_Pa": [6000.0, 5500.0, 5000.0], "log10_chance_per_collision_if_the_way_in_is_free": {"rev-vdW-DF2": [-8.0, -7.7, -7.5], "r²SCAN+rVV10": [-6.5, -6.5, -6.4], "optB88-vdW": [-7.6, -7.4, -7.2], "RPBE": [-34.1, -29.3, -25.8], "range": [27.6, 22.8, 19.4], "range_without_RPBE": [1.5, 1.2, 1.1]}}}, "in_rev-vdW-DF2": {"apart": {"CoCp(CO)2*": "Co to 1 Co and 1 Si; C to 1 Co"}, "along_the_path": {"before": {"eV_against_the_top_on_the_structures_mesh": -0.25, "parting_Co1–O13_Å": 2.02, "bonded": "Co to 1 Co and 1 Si; C to 2 Co and 1 Si; C to 1 Co"}, "top": {"eV_against_the_top_on_the_structures_mesh": 0.0, "parting_Co1–O13_Å": 2.65, "bonded": "Co to 1 Co and 1 Si; C to 2 Co; C to 1 Co"}, "after": {"eV_against_the_top_on_the_structures_mesh": -0.15, "parting_Co1–O13_Å": 3.39, "bonded": "Co to 1 Co and 2 Si; C to 2 Co; C to 1 Co"}}, "at_the_top": {"bonds_to_the_slab_Å": {"Co1–Si(s)": [2.33], "Co1–Co(s)": [2.46], "C12–Co(s)": [1.81, 2.06], "C14–Co(s)": [1.85]}, "own_bonds_Å": {"Co1–C2": 2.03, "Co1–C4": 2.07, "C2–C4": 1.44, "Co1–C6": 2.09, "C4–C6": 1.42, "Co1–C8": 2.1, "C6–C8": 1.43, "Co1–C10": 2.09, "C2–C10": 1.43, "C8–C10": 1.42, "C12–O13": 1.19, "Co1–C14": 1.9, "C14–O15": 1.18}, "bader_charge_e": -0.44, "bader_charges_e": {"Co1": 0.5, "C2": -0.1, "C4": -0.1, "C6": -0.09, "C8": -0.08, "C10": -0.07, "C12": 0.63, "O13": -1.11, "C14": 0.7, "O15": -1.12}, "work_function_eV": {"the_layer_alone": 5.25, "with_it": 4.93}, "moment_of_the_cell_μB": 0.31, "wavenumbers_cm-1": "121i 70 89 106 117 123 153 181 189 254 289 341 345 370 386 409 437 445 496 552 564 798 807 816 835 842 899 917 989 1007 1044 1046 1114 1242 1325 1331 1395 1417 1704 1787 3130 3135 3142 3145 3154", "to_the_nearest_spectators_Å": ["H3–I(l) 2.86", "C12–I(l) 3.33", "O15–I(l) 3.37"], "structure_Å": "Co1 0.00 0.00 2.15; C2 -1.61 -0.75 3.13; H3 -2.58 -0.88 2.66; C4 -0.54 -1.70 3.19; H5 -0.55 -2.72 2.80; C6 0.55 -1.07 3.86; H7 1.54 -1.49 4.02; C8 0.15 0.25 4.23; H9 0.79 1.00 4.69; C10 -1.19 0.44 3.81; H11 -1.77 1.36 3.89; C12 2.58 -0.36 1.05; O13 2.64 0.17 2.12; C14 -0.11 1.85 1.74; O15 0.00 2.83 2.39; Si(s) 0.37 -1.07 0.11; Co(s) -0.39 1.20 0.03; Co(s) 2.18 0.47 -0.79; Co(s) 2.72 -1.87 0.06; I(l) -3.39 -3.59 2.22; I(l) 2.80 -3.47 2.21; I(l) 3.04 4.29 2.43"}}, "notes": ["In RPBE the reactant lies above the free molecule at this structure, so barriers and rates from that state mean little there."], "doubts": ["Some of these results are doubtful; see the notes after them."], "notes_on_the_results": {"doubts": ["The top has a moment, but r²SCAN+rVV10 would make the whole slab a magnet. So that method ran without spin, and its energy includes rev-vdW-DF2's change with spin, of -0.00 eV."]}, "run_times": ["a search for a fragment's layers with the learned potential PET-MAD (144 atoms): 2,284 s on 16 vCPUs (AMD EPYC).", "anneals by molecular dynamics, and relaxations with a learned potential, and not DFT (136 atoms): 52 s on one shared H100.", "relaxations with a learned potential, and not DFT (136 atoms): 1 s on one shared H100.", "rev-vdW-DF2 relaxation of a slab in our DFT code, 4 runs (136 atoms): 80 to 215 s each on 16 vCPUs (AMD EPYC, Intel Xeon).", "rev-vdW-DF2 single point on a slab in our DFT code, with a search for lower electronic states, 5 runs (136 to 151 atoms): 43 to 1,993 s each on 16 vCPUs (AMD EPYC, Intel Xeon).", "a search for a fragment's poses with the learned potential PET-MAD (143 atoms): 3,022 s on 16 vCPUs (AMD EPYC).", "a search for a step's saddles with the learned potential PET-MAD, 2 runs (143 to 151 atoms): 3,000 to 3,346 s each on 16 vCPUs (AMD EPYC).", "a search for a fragment's poses among spectators with the learned potential PET-MAD (151 atoms): 1,635 s on 16 vCPUs (Intel Xeon).", "rev-vdW-DF2 search for a saddle and its ends in our DFT code, with the learned potential PET-MAD choosing the steps (151 atoms): 16,644 s on 16 vCPUs (Intel Xeon).", "r²SCAN+rVV10 single point on a slab in our DFT code, with a search for lower electronic states, 2 runs (136 to 151 atoms): 486 to 511 s each on 16 vCPUs (Intel Xeon).", "optB88-vdW single point on a slab in our DFT code, with a search for lower electronic states, 2 runs (136 to 151 atoms): 74 to 1,424 s each on 16 vCPUs (Intel Xeon).", "RPBE single point on a slab in our DFT code, with a search for lower electronic states, 2 runs (136 to 151 atoms): 62 to 715 s each on 16 vCPUs (Intel Xeon).", "rev-vdW-DF2 force constants of an adsorbate by finite differences in our DFT code, 3 runs (151 atoms): 2,220 to 2,736 s each on 16 vCPUs (Intel Xeon)."]}